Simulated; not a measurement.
{"formula": "Tl5BiSe4", "space_group": "C2/m", "property": "effective masses", "method": {"name": "r²SCAN+rVV10 without spin–orbit coupling or phonons, as the bare bands' conductivity masses, averaged over each edge's carriers at 300 K", "program": "The DFT code and BoltzTraP2 26.3.1", "known_error": "Without spin–orbit coupling, masses in compounds of Tl, Pb, Bi, Po or At can be far off, and in our tests on two lead chalcogenides were about four times the measured ones or more."}, "notes": ["A carrier's mass is the harmonic mean over directions.", "The distance to the next band is the least at one k-point, among the states within 0.1 eV of the edge.", "Spin–orbit coupling on its heavy atoms can change the masses markedly.", "Coordinates of k are in the reciprocal axes of the conventional cell.", "The remaining notes are on the crystal's structure and ground state.", "The ground state's two gaps alone don't show whether spin–orbit coupling has inverted the bands.", "Without spin–orbit coupling, the gap in r²SCAN+rVV10 of a compound of Pb, Bi or Po can be far wider than the real one, as it is in PbTe and Bi₂Te₃.", "With spin–orbit coupling a gap in r²SCAN+rVV10 is usually too narrow, unless the bands are inverted, so it needn't be nearer the real one than the gap without."], "caution": "Some of these results are doubtful; see the notes after them.", "values": {"electron_mass_mₑ": 0.25, "electron_masses_by_direction_mₑ": {"at 10° from the normal to the bc plane": 0.18, "along b": 0.24, "at 10° from c": 0.41}, "electron_density_of_states_mass_mₑ": 0.65, "effective_density_of_conduction_states_at_300_K_per_cm3": 1.3e+19, "conduction_bottom_at": "near k = (0.66, 0.42, −0.2)", "distance_to_the_next_conduction_band_eV": 0.97, "hole_mass_mₑ": 0.42, "hole_masses_by_direction_mₑ": {"along b": 0.3, "at 4° from the normal to the ab plane": 0.32, "at 4° from a": 1.8}, "hole_density_of_states_mass_mₑ": 0.99, "effective_density_of_valence_states_at_300_K_per_cm3": 2.5e+19, "valence_top_at": "near k = (0.22, 0, −0.36)", "distance_to_the_next_valence_band_eV": 0.33}, "structure": {"cell": {"a": 18.569, "b": 4.309, "c": 8.427, "beta": 114.9}, "sites": [["Tl", "2a", 0, 0, 0], ["Tl", "4i", 0.2918, 0, 0.1843], ["Tl", "4i", 0.3502, 0, 0.7215], ["Bi", "2c", 0, 0, 0.5], ["Se", "4i", 0.1632, 0, 0.5349], ["Se", "4i", 0.4589, 0, 0.2349]], "relaxed_in": "r²SCAN+rVV10", "starting_structure": "a calculated one from the Alexandria database"}, "ground_state": {"method": "r²SCAN+rVV10", "program": "dft", "energy_above_hull_meV_per_atom": 26, "magnetic_order": "none"}, "notes_on_the_results": {"notes": ["Spin–orbit coupling may invert these bands, which would make these masses false."]}, "run_times": {"this_property": ["r²SCAN+rVV10 single point with band energies, 6 runs (10 atoms, 80 k-points): from 13 s (bands at 50 k-points) to 29 s (bands at 248 k-points) on 16 vCPUs, summing to 2.2 min.", "r²SCAN+rVV10 single point with band energies (10 atoms, 80 k-points, bands at 2 k-points): 20 s on 4 vCPUs (Intel Xeon).", "BoltzTraP2, band interpolation and Boltzmann transport (10 atoms, 3 bands, 770 irreducible k-points): 21 s on 4 vCPUs (AMD EPYC).", "Together these used 38 vCPU-minutes."]}}